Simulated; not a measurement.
{"formula": "InAs", "space_group": "Fm-3m", "property": "Bader charges", "method": {"name": "r²SCAN, with Bader's analysis of the density", "program": "our DFT code", "known_error": "In our tests on over 100 crystals, our DFT code's and VASP's mean charges of an element differed by 0.01 e in the median, and by about 0.3 e at most, in perchlorates, where our DFT code's match a calculation with all the electrons."}, "notes": ["A Bader charge is not an oxidation state: in a salt it's usually smaller, and in an alloy it also counts how the atoms share the space.", "Our own script averages the atoms' charges, and gives any maximum of the density on a bond between two like atoms of a non-metal or metalloid to those atoms.", "Electrons between the atoms, as in an electride, count as an atom's unless the density has a maximum there.", "The remaining notes are on the crystal's structure and ground state.", "A real form can lie above another if it is made at high pressure or temperature. DFT can also misrank two forms, as r²SCAN puts rutile above anatase, and hcp Co above bcc."], "structure": {"cell": {"a": 5.685}, "sites": [["In", "4a", 0, 0, 0], ["As", "4b", 0.5, 0.5, 0.5]], "relaxed_in": "r²SCAN", "starting_structure": "a calculated one from the Materials Project"}, "values": {"mean_charges_e": {"In": 0.84, "As": -0.84}, "mean_basin_volumes_Å3": {"In": 19.4, "As": 26.5}}, "ground_state": {"method": "r²SCAN", "program": "our DFT code", "energy_above_hull_meV_per_atom": 241, "magnetic_order": "none"}, "notes_on_the_results": {"notes": ["The remaining notes are on the crystal's structure and ground state.", "The crystal lies 241 meV per atom above another structure of this formula, a measured one (COD 1537448) in space group F-43m."]}, "run_times": {"this_property": ["Our DFT code, r²SCAN single point with Bader charges (2 atoms, 17×17×17 k-mesh): 4 s on 4 vCPUs (AMD EPYC)."]}}